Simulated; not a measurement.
{"formula": "FeVO4", "space_group": "I-4", "property": "altermagnetism and spin splitting", "method": {"name": "r²SCAN+U (U = 2.5 eV on Fe and 1 eV on V)", "program": "dft", "known_error": "Its classing of a given order agreed with a second analysis for all 137 antiferromagnets in our tests, so it is as sure as the calculated order and structure."}, "notes": ["The remaining notes are on the crystal's structure and ground state.", "In our tests on oxides, the gap in r²SCAN with a U missed measured ones by 0.5 eV on average, and was about as often too wide as too narrow.", "r²SCAN+U can choose the wrong magnetic order, or give one to a crystal that really has none."], "caution": "The crystal's structure or ground state is in some doubt; see the notes after the results.", "values": {"is_altermagnet": false, "largest_spin_moment_within_a_sphere_μB": 3.78}, "measured": ["Measured on FeVO4 (P-1): ordered moment 4.51 μB (for Fe, the largest of three sites, along the ellipse's major axis, at 2 K, by neutron diffraction)."], "structure": {"cell": {"a": 5.646, "c": 8.186}, "sites": [["Fe", "2a", 0, 0, 0], ["V", "2c", 0, 0.5, 0.25], ["O", "8g", 0.0645, 0.2615, 0.1302]], "relaxed_in": "r²SCAN+U (U = 2.5 eV on Fe and 1 eV on V)", "starting_structure": "a calculated one from the Alexandria database"}, "ground_state": {"method": "r²SCAN+U", "program": "dft", "energy_above_hull_meV_per_atom": 60, "magnetic_order": "antiferromagnetic"}, "notes_on_the_results": {"notes": ["In the calculated order, spins are parallel out to 5.65 Å, and opposed in all of the Fe–Fe pairs at 5.72 Å and in none at 7.98 Å. The real crystal's pattern can be another.", "It isn't an altermagnet, since a translation takes one spin's atoms to the other's, which makes the two spins' bands the same at every k-point. None of the orders that were searched is one.", "The remaining notes are on the crystal's structure and ground state.", "Another structure of this formula, a measured one (COD 1525160) in space group P-1, lies 60 meV per atom below the crystal."]}}